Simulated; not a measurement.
{"formula": "La2Ir4BiSb3", "space_group": "P-4m2", "property": "a calculation that gave no result", "of": {"calculation": "magnetocrystalline anisotropy", "settings": {"functional": "r2SCAN", "self-consistent": false}}, "method": {"name": "magnetocrystalline anisotropy, for the crystal as relaxed in r²SCAN", "program": "dft"}, "notes": ["The remaining notes are on the crystal's structure and ground state.", "The magnetic orders were compared without spin–orbit coupling, which is strong on Ir, and can change which is lowest.", "r²SCAN can give a metal moments that are too large, or that the real one lacks, and can choose the wrong order."], "caution": "The crystal's structure or ground state is in some doubt; see the notes after the results.", "structure": {"cell": {"a": 4.584, "c": 10.646}, "sites": [["La", "2g", 0, 0.5, 0.2411], ["Ir", "1a", 0, 0, 0], ["Ir", "1b", 0.5, 0.5, 0], ["Ir", "2g", 0, 0.5, 0.6302], ["Bi", "1c", 0.5, 0.5, 0.5], ["Sb", "1d", 0, 0, 0.5], ["Sb", "2g", 0, 0.5, 0.8711]], "relaxed_in": "r²SCAN", "starting_structure": "a calculated one from the Alexandria database"}, "ground_state": {"method": "r²SCAN", "program": "dft", "energy_above_hull_meV_per_atom": 74, "magnetic_order": "ferromagnetic", "kind_of_order_is_decided_in_this_method": false}, "notes_on_the_results": {"notes": ["The anisotropy is not settled, since the spins' response to spin–orbit coupling could not be solved.", "The remaining notes are on the crystal's structure and ground state.", "The magnetic order is undecided, since the lowest states are too close to rank with confidence."]}, "run_times": {"this_calculation": ["r²SCAN single point with force-theorem magnetic anisotropy, stopped by an error (10 atoms, 216 k-points, spin-polarised): 90 s on 16 vCPUs (Intel Xeon)."]}}